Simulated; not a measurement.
{"formula": "Sr4Al6MoO16", "space_group": "I-4m2", "property": "Seebeck coefficient against doping and temperature", "of": {"carriers": "holes"}, "method": {"name": "Boltzmann equation at a constant relaxation time, on HSE06's bands with spin–orbit coupling, as our own script fitted them to its levels and r²SCAN's", "program": "The DFT code and BoltzTraP2 26.3.1", "known_error": "In our only tests with gaps over 1 eV in r²SCAN, on three oxides and TiCoSb, whose gaps reach 2.2 eV, it fell short of all 14 measured coefficients, typically by a third."}, "notes": ["BoltzTraP2 interpolated the bands from 39 k-points that symmetry leaves distinct, and misses further points near the edges by about 1 meV.", "Each mass is that of one parabolic band with as many holes and the same conductivity or Seebeck coefficient.", "The values without an axis are for grains of all orientations side by side.", "While one sign of carrier conducts, the coefficient depends on how the relaxation time changes with energy, and not on its length. The second set of values has scattering in proportion to the density of states, which in doped crystals missed measurements by more, nearly always falling short, and sometimes had the wrong sign.", "The highest power factor is sought among the dopings of 10¹⁷ to 10²¹ per cm³ that give the coefficient the carriers' own sign, and leave the Fermi level within 0.5 eV of the gap.", "Doping only moves the Fermi level in the static crystal's bands, which is crude at 10²¹ per cm³. Phonon drag and polarons are left out, and whether the crystal can be so doped or so heated isn't calculated.", "The remaining notes are on the crystal's structure and ground state.", "In a wide-gap oxide of Ti, V, Nb, Ta, Mo or W, the gap in r²SCAN is typically 0 to 15% below the measured edge of absorption, by our tests."], "structure": {"cell": {"a": 9.409, "c": 9.595}, "sites": [["Sr", "8g", 0.2416, 0.2416, 0], ["Al", "2a", 0, 0, 0], ["Al", "2b", 0, 0, 0.5], ["Al", "8i", 0.2481, 0, 0.254], ["Mo", "2c", 0, 0.5, 0.25], ["O", "8h", 0.3388, 0.8388, 0.25], ["O", "8i", 0.1536, 0, 0.0988], ["O", "8i", 0.1641, 0, 0.4155], ["O", "8i", 0.347, 0, 0.858]], "relaxed_in": "r²SCAN", "starting_structure": "a calculated one from the Materials Project"}, "values": {"net_doping_per_cm3": [1e+18, 1e+19, 1e+20, 1e+21], "seebeck_coefficient_microvolt_per_K": {"300 K": [568, 370, 184, 56], "600 K": [659, 461, 266, 93], "900 K": [708, 510, 313, 127]}, "seebeck_coefficient_with_scattering_by_density_of_states_microvolt_per_K": {"300 K": [509, 313, 132, 17], "600 K": [598, 400, 207, 39], "900 K": [649, 450, 254, 69]}, "seebeck_coefficient_by_axis_microvolt_per_K": {"a": {"300 K": [567, 370, 183, 57], "600 K": [659, 461, 267, 96], "900 K": [710, 512, 315, 131]}, "c": {"300 K": [569, 372, 186, 55], "600 K": [658, 460, 266, 88], "900 K": [704, 506, 309, 121]}}, "conductivity_over_relaxation_time_1e18_per_ohm_m_s": {"300 K": [0.014, 0.14, 1.4, 11], "600 K": [0.012, 0.12, 1.2, 8.9], "900 K": [0.0092, 0.092, 0.9, 7.1]}, "conductivity_over_relaxation_time_by_axis_1e18_per_ohm_m_s": {"a": {"300 K": [0.014, 0.14, 1.3, 10], "600 K": [0.011, 0.11, 1.1, 8.5], "900 K": [0.0089, 0.088, 0.86, 6.9]}, "c": {"300 K": [0.016, 0.16, 1.5, 12], "600 K": [0.013, 0.13, 1.3, 9.6], "900 K": [0.0099, 0.099, 0.97, 7.5]}}, "fermi_level_below_the_valence_band_top_eV": {"300 K": [-0.11, -0.05, 0.03, 0.17], "600 K": [-0.27, -0.15, -0.03, 0.14], "900 K": [-0.47, -0.29, -0.11, 0.11]}, "conductivity_mass_in_electron_masses": {"300 K": [2.0, 2.0, 2.0, 2.6], "600 K": [2.4, 2.4, 2.4, 3.2], "900 K": [3.1, 3.1, 3.1, 4.0]}, "seebeck_mass_in_electron_masses": {"300 K": [1.8, 1.8, 1.8, 1.9], "600 K": [1.8, 1.8, 1.8, 1.7], "900 K": [1.8, 1.8, 1.7, 1.6]}, "highest_power_factor_over_relaxation_time_1e10_W_per_m_K2_s": {"300 K": 4.9, "600 K": 11, "900 K": 13}, "doping_at_that_power_factor_per_cm3": {"300 K": 2e+20, "600 K": 4e+20, "900 K": 5e+20}, "seebeck_coefficient_at_that_power_factor_microvolt_per_K": {"300 K": 139, "600 K": 167, "900 K": 184}, "gap_of_these_bands_eV": 5.09}, "ground_state": {"method": "r²SCAN", "program": "dft", "energy_above_hull_meV_per_atom": 9, "magnetic_order": "none"}, "notes_on_the_results": {"notes": ["The bands are r²SCAN's, corrected by a fit to HSE06's own levels at 33 k-points. Near the edges the fit misses a point that is left out of it by about 1 meV, on average.", "The bands have a gap of 5.09 eV, against a gap of 3.93 eV in r²SCAN with spin–orbit coupling.", "Within 0.3 eV of their top, the valence bands have maxima at Γ (one valley)."]}, "run_times": {"this_property": ["r²SCAN+SOC single point with band energies, 4 runs (27 atoms, 3×3×3 k-mesh): from 16 s (bands at 4 k-points) to 63 s (bands at 41 k-points) on 16 vCPUs (AMD EPYC), summing to 2.2 min.", "Gaussian-process model of a hybrid's correction to the bands, 3 runs: 1 to 2 s each on 4 vCPUs (Intel Xeon), summing to 4 s.", "HSE06+SOC single point with band energies, 2 runs (27 atoms, 2×2×2 k-mesh, light settings): 1.8 min (bands at 11 k-points) and 2.7 min (bands at 18 k-points) on 32 vCPUs (AMD EPYC).", "BoltzTraP2, band interpolation and Boltzmann transport (27 atoms, 32 bands, 39 irreducible k-points): 5 s on 4 vCPUs (Intel Xeon).", "BoltzTraP2, band interpolation and search for valleys (27 atoms, 32 bands, 39 irreducible k-points): 2 s on 4 vCPUs (Intel Xeon).", "Together these used 3.0 vCPU-hours."]}}